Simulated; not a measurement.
{"formula": "CaPdAl", "space_group": "Pbcm", "property": "surface energy and work function", "of": {"face": "(0 1 0)", "termination": "half a plane of Al, with Ca at 1.18 Å beneath it as cut"}, "method": {"name": "r²SCAN on a slab", "program": "dft", "known_error": "In our r²SCAN tests, work functions were 0.2 eV too low on average and up to 0.7 (37 faces of 16 crystals), and five elements' mean surface energies within 21% of measurement; compounds' are untested."}, "notes": ["The surface stress is rough: in our test on one face of a metal, it went from 0.8 to 1.9 N/m with the mesh and the thickness.", "The cut leaves half of one plane on each side, and a face that ends in a whole plane can have very different values.", "The cut breaks 18.8 Ca–Al (3.23 to 3.55 Å), 12.6 Pd–Al (2.57 to 2.62 Å), 6.3 Ca–Ca (3.66 Å) and 6.3 Ca–Pd (3.25 Å) bonds per nm², for the two new faces together.", "The slab is bare and stoichiometric. A learned potential (PET-OMat) chose its cut and starting positions, from which r²SCAN relaxed it. A reconstruction may have been missed, and no other thickness was tried."], "structure": {"cell": {"a": 5.707, "b": 7.859, "c": 5.579}, "sites": [["Ca", "4d", 0.137, 0.0993, 0.25], ["Pd", "4d", 0.3729, 0.476, 0.25], ["Al", "4c", 0.6044, 0.25, 0]], "relaxed_in": "r²SCAN", "starting_structure": "a calculated one from the Materials Project", "slab": {"atoms": 48, "thickness_A": 15.7, "surface_cell": {"a": 5.58, "b": 11.41, "gamma": 90.0}}}, "values": {"surface_energy_J_per_m2": 1.24, "work_function_eV": 3.54, "tensile_surface_stress_averaged_over_directions_N_per_m": 0.6, "outer_atoms_move_out_from_slab_middle_A": {"Al": -0.22}}, "ground_state": {"method": "r²SCAN", "program": "dft", "energy_above_hull_meV_per_atom": 0, "magnetic_order": "none"}, "notes_on_the_results": {"notes": ["Another cut of this face gives 1.26 J/m², as the mean of its two sides."]}, "run_times": {"this_property": ["The learned potential PET-OMat, first guess at the structure, which DFT may not use (12 atoms): 7 s on 4 vCPUs (AMD EPYC).", "The learned potential PET-OMat, screening and relaxations of candidate slabs, 3 runs (at most 112 atoms): from 35 s (1 face) to 3.2 min (12 faces) on 16 vCPUs (AMD EPYC), summing to 4.5 min.", "r²SCAN relaxation in a fixed cell, 5 runs (cell with vacuum): from 22 s (24 atoms, 35 k-points, 4 steps) to 1.9 min (48 atoms, 28 k-points, 4 steps) on 16 vCPUs (AMD EPYC), summing to 5.3 min.", "r²SCAN single point, 2 runs: 40 s (12 atoms, 840 k-points) and 1.9 min (24 atoms, 70 k-points, cell with vacuum) on 4 vCPUs.", "r²SCAN single point, 8 runs: from 17 s (12 atoms, 840 k-points) to 1.8 min (48 atoms, 50 k-points, cell with vacuum) on 16 vCPUs (AMD EPYC), summing to 6.1 min.", "Together these used 4.4 vCPU-hours.", "These runs were for 5 cuts of its faces together."]}}